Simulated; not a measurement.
{"formula": "Na3LiZr2O6", "space_group": "C2/m", "property": "band gap", "method": {"name": "HSE06, without phonons or spin–orbit coupling, but for the values that name the coupling", "program": "dft"}, "notes": ["Coordinates of k are in the reciprocal axes of the conventional cell."], "structure": {"cell": {"a": 5.528, "b": 9.554, "c": 5.721, "beta": 108.84}, "sites": [["Na", "2a", 0, 0, 0], ["Na", "4g", 0, 0.3431, 0], ["Li", "2d", 0, 0.5, 0.5], ["Zr", "4h", 0, 0.1675, 0.5], ["O", "4i", 0.2137, 0, 0.7108], ["O", "8j", 0.2489, 0.3215, 0.7103]], "relaxed_in": "r²SCAN", "starting_structure": "a calculated one from the Alexandria database"}, "values": {"band_gap_eV": 6.07, "gap_type": "indirect, but nearly direct", "valence_top_at": "Γ", "conduction_bottom_at": "zone-boundary point k = (0, 1, 0)", "least_direct_gap_eV": 6.1, "least_direct_gap_at": "zone-boundary point k = (0, 1, 0)", "band_gap_with_spin_orbit_eV": 6.05}, "ground_state": {"method": "r²SCAN", "program": "dft", "energy_above_hull_meV_per_atom": 5, "band_gap_eV": 4.99, "magnetic_order": "none"}, "notes_on_the_results": {"notes": ["The gap with spin–orbit coupling is HSE06's, less the 0.02 eV that the coupling takes from the gap in r²SCAN on this structure."], "on_the_method": {"known_error": "In our tests on 19 crystals other than halides to which it gave over 6 eV, HSE06 missed the measured gap, mostly an edge of absorption, by 0.65 eV on average, and was usually too narrow."}}, "run_times": {"this_property": ["HSE06 single point with band energies (12 atoms, 36 k-points, bands at 5 k-points): 18 s on 16 vCPUs (Intel Xeon).", "r²SCAN+SOC single point with band energies (12 atoms, 4×4×4 k-mesh, with a search for the band edges over many further k-points): 9 s on 16 vCPUs (Intel Xeon).", "Together these used 7.2 vCPU-minutes.", "Of these, the runs added for a study of the band edges with spin–orbit coupling (methods run: r²SCAN+SOC) used 2.4 vCPU-minutes.", "A calculation may also rest on runs that weren't added for it."]}}